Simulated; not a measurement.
{"material": "amorphous Tb₂O₃ on 4H-SiC", "family": "amorphous insulators on GaN and silicon carbide", "design": {"channel": "4H-SiC", "host": "Tb", "guest": null, "share": 0.1, "nitrogen": 0}, "what": "one periodic stack of partly crystallised Tb₂O₃ and 4H-SiC(0001), with two interfaces", "formula": "Tb36C120H24O66Si120", "method": "Quenched from the melt with the learned potential PET-MAD, and partly relaxed in r²SCAN (our DFT code) with the channel's inner planes held. The barriers use this stack's line-up, HSE06 edges for the channel, and dielectric-dependent PBE0 edges for the vibrating glass. The channel is two mirrored halves, whose backs are capped with hydrogen and face each other across a gap.", "check_against_measurements": {"summary": "Barriers for holes were compared with 18 photoemission values from three groups, mostly of simple oxides on GaN. A change of insulator within one group's values was 0.63 eV off, against 1.03 eV for predicting no change, but among the metal oxides alone it was hardly better than predicting no change. Barriers for electrons failed the same check (1.6 eV off, no better than no change), and oxynitrides, the interface's own dipole and the other properties are unchecked.", "properties": {"barrier for holes": {"bar": "missed, with an error in a change of 0.63 eV, where 0.5 was allowed and predicting no change gives 1.03", "least_change_taken_as_resolved": "0.65 eV"}}, "failed": {"barrier for electrons": "an error in a change of 1.63 eV, against a bar of 0.50 and 1.60 for predicting no change"}}, "known_limit": "Against 12 measured cases on GaN and SiC, ten of this method's conduction edges were within about 0.8 eV, as often high as low. MgO's was about 3 eV too low, and that of an oxide of Al and Ti 1.5 eV too high. So a change in the barrier for electrons between insulators was no better than predicting none. Where our DFT code holds a lanthanide's 4f shell in the core, it uses pslibrary's PAW files with an added f projector. That projector was set by agreement with VASP, so a repeat in VASP isn't wholly independent.", "caveats": ["The learned potential treated Tb as Y. DFT has Tb with its 4f shell in the core, so the edges leave out any 4f levels.", "By our own rule, a cell is partly crystallised if its cations' strongest Bragg peak is over half a perfect crystal's. Glassy ones have 0.15 to 0.4 of it, and some lie between.", "The hybrid's gaps of these glasses can miss those of real films by about 2 eV either way. Silica's is 9.9 eV against a measured 8.9 (Afanas'ev and Stesmans, 2000), and MgO's barriers on GaN are 2.3 eV for holes and 0.1 for electrons, against a measured 1.2 and 2.8 (Supardan and colleagues, 2019)."], "caution": "Some of these results are doubtful; see the notes after them.", "quench_ps": 14.1, "partly_crystallised": true, "strongest_bragg_peak_of_the_cations": 0.517, "barriers_ev": {"electrons": -0.949, "holes": 2.971}, "r2scan_gap_at_one_k_point_ev": 2.035, "largest_force_left_ev_angstrom": 0.44, "structure_from_learned_potential": {"lattice_angstrom": [[9.228, 5.328, 0.0], [-9.228, 5.328, 0.0], [0.0, 0.0, 45.047]], "sites_fractional": [["Si", 0.0008, 0.5021, 0.61], ["Si", 0.1689, 0.8379, 0.6084], ["Si", 0.0003, 0.0048, 0.6084], ["Si", 0.1658, 0.3351, 0.6075], ["Si", 0.3336, 0.6662, 0.6094], ["Si", 0.3331, 0.1691, 0.6092], ["Si", 0.4984, 0.5021, 0.6084], ["Si", 0.6683, 0.8348, 0.6078], ["Si", 0.4987, 0.0007, 0.6079], ["Si", 0.6679, 0.3336, 0.6093], ["Si", 0.8337, 0.6694, 0.6083], ["Si", 0.8307, 0.1648, 0.6085], ["C", 0.1671, 0.6682, 0.5954], ["C", 0.3337, 0.0034, 0.5943], ["C", 0.1678, 0.169, 0.5944], ["C", 0.3324, 0.5014, 0.5941], ["C", 0.4996, 0.8334, 0.5947], ["C", 0.5008, 0.3344, 0.5953], ["C", 0.6672, 0.6676, 0.5942], ["C", 0.8336, 0.001, 0.5938], ["C", 0.6655, 0.1675, 0.5944], ["C", 0.8343, 0.5016, 0.5954], ["C", 0.0005, 0.8361, 0.5949], ["C", 0.9981, 0.3349, 0.5949], ["Si", 0.1666, 0.6666, 0.553], ["Si", 0.3333, 0.0008, 0.5525], ["Si", 0.167, 0.167, 0.5525], ["Si", 0.3332, 0.5004, 0.5525], ["Si", 0.4997, 0.8331, 0.5527], ["Si", 0.5, 0.3332, 0.553], ["Si", 0.6668, 0.6668, 0.5525], ["Si", 0.8334, 0.0002, 0.5524], ["Si", 0.6663, 0.1669, 0.5526], ["Si", 0.8336, 0.5001, 0.553], ["Si", 0.9999, 0.8338, 0.5527], ["Si", 0.9995, 0.3339, 0.5528], ["C", 0.1667, 0.5, 0.5386], ["C", 0.3333, 0.8333, 0.5386], ["C", 0.1667, 1.0, 0.5386], ["C", 0.3333, 0.3333, 0.5386], ["C", 0.5, 0.6667, 0.5386], ["C", 0.5, 0.1667, 0.5386], ["C", 0.6667, 0.5, 0.5386], ["C", 0.8333, 0.8333, 0.5386], ["C", 0.6667, 1.0, 0.5386], ["C", 0.8333, 0.3333, 0.5386], ["C", 0.0, 0.6667, 0.5386], ["C", 0.0, 0.1667, 0.5386], ["Si", 0.1667, 0.5, 0.4966], ["Si", 0.3333, 0.8333, 0.4966], ["Si", 0.1667, 1.0, 0.4966], ["Si", 0.3333, 0.3333, 0.4966], ["Si", 0.5, 0.6667, 0.4966], ["Si", 0.5, 0.1667, 0.4966], ["Si", 0.6667, 0.5, 0.4966], ["Si", 0.8333, 0.8333, 0.4966], ["Si", 0.6667, 1.0, 0.4966], ["Si", 0.8333, 0.3333, 0.4966], ["Si", 0.0, 0.6667, 0.4966], ["Si", 0.0, 0.1667, 0.4966], ["C", 0.1667, 0.6667, 0.4826], ["C", 0.3333, 0.0, 0.4826], ["C", 0.1667, 0.1667, 0.4826], ["C", 0.3333, 0.5, 0.4826], ["C", 0.5, 0.8333, 0.4826], ["C", 0.5, 0.3333, 0.4826], ["C", 0.6667, 0.6667, 0.4826], ["C", 0.8333, 0.0, 0.4826], ["C", 0.6667, 0.1667, 0.4826], ["C", 0.8333, 0.5, 0.4826], ["C", 0.0, 0.8333, 0.4826], ["C", 0.0, 0.3333, 0.4826], ["Si", 0.1667, 0.6667, 0.4407], ["Si", 0.3333, 0.0, 0.4407], ["Si", 0.1667, 0.1667, 0.4407], ["Si", 0.3333, 0.5, 0.4407], ["Si", 0.5, 0.8333, 0.4407], ["Si", 0.5, 0.3333, 0.4407], ["Si", 0.6667, 0.6667, 0.4407], ["Si", 0.8333, 0.0, 0.4407], ["Si", 0.6667, 0.1667, 0.4407], ["Si", 0.8333, 0.5, 0.4407], ["Si", 0.0, 0.8333, 0.4407], ["Si", 0.0, 0.3333, 0.4407], ["C", 1.0, 0.5, 0.4268], ["C", 0.1667, 0.8333, 0.4268], ["C", 0.0, 0.0, 0.4268], ["C", 0.1667, 0.3333, 0.4268], ["C", 0.3333, 0.6667, 0.4268], ["C", 0.3333, 0.1667, 0.4268], ["C", 0.5, 0.5, 0.4268], ["C", 0.6667, 0.8333, 0.4268], ["C", 0.5, 1.0, 0.4268], ["C", 0.6667, 0.3333, 0.4268], ["C", 0.8333, 0.6667, 0.4268], ["C", 0.8333, 0.1667, 0.4268], ["Si", 1.0, 0.5, 0.3848], ["Si", 0.1667, 0.8333, 0.3848], ["Si", 0.0, 0.0, 0.3848], ["Si", 0.1667, 0.3333, 0.3848], ["Si", 0.3333, 0.6667, 0.3848], ["Si", 0.3333, 0.1667, 0.3848], ["Si", 0.5, 0.5, 0.3848], ["Si", 0.6667, 0.8333, 0.3848], ["Si", 0.5, 1.0, 0.3848], ["Si", 0.6667, 0.3333, 0.3848], ["Si", 0.8333, 0.6667, 0.3848], ["Si", 0.8333, 0.1667, 0.3848], ["C", 0.1667, 0.6667, 0.3708], ["C", 0.3333, 0.0, 0.3708], ["C", 0.1667, 0.1667, 0.3708], ["C", 0.3333, 0.5, 0.3708], ["C", 0.5, 0.8333, 0.3708], ["C", 0.5, 0.3333, 0.3708], ["C", 0.6667, 0.6667, 0.3708], ["C", 0.8333, 0.0, 0.3708], ["C", 0.6667, 0.1667, 0.3708], ["C", 0.8333, 0.5, 0.3708], ["C", 0.0, 0.8333, 0.3708], ["C", 0.0, 0.3333, 0.3708], ["H", 0.1667, 0.6667, 0.347], ["H", 0.3333, 0.0, 0.347], ["H", 0.1667, 0.1667, 0.347], ["H", 0.3333, 0.5, 0.347], ["H", 0.5, 0.8333, 0.347], ["H", 0.5, 0.3333, 0.347], ["H", 0.6667, 0.6667, 0.347], ["H", 0.8333, 0.0, 0.347], ["H", 0.6667, 0.1667, 0.347], ["H", 0.8333, 0.5, 0.347], ["H", 0.0, 0.8333, 0.347], ["H", 0.0, 0.3333, 0.347], ["Si", 0.9999, 0.5006, 0.9991], ["Si", 0.1631, 0.8307, 0.0002], ["Si", 0.9979, 0.9968, 0.9999], ["Si", 0.1701, 0.3342, 0.0006], ["Si", 0.3376, 0.6641, 0.9986], ["Si", 0.3347, 0.1654, 0.998], ["Si", 0.505, 0.4976, 0.0005], ["Si", 0.6686, 0.8375, 0.0007], ["Si", 0.4985, 0.9965, 0.0005], ["Si", 0.6693, 0.3294, 0.0], ["Si", 0.831, 0.6672, 0.0005], ["Si", 0.8376, 0.1672, 0.9996], ["C", 0.1693, 0.6654, 0.0128], ["C", 0.332, 0.999, 0.0131], ["C", 0.1685, 0.1655, 0.0131], ["C", 0.3372, 0.4997, 0.0139], ["C", 0.4987, 0.8311, 0.0141], ["C", 0.5006, 0.3291, 0.0136], ["C", 0.6661, 0.6682, 0.0144], ["C", 0.8351, 0.001, 0.0145], ["C", 0.6675, 0.1628, 0.014], ["C", 0.834, 0.4997, 0.0137], ["C", 0.9991, 0.8319, 0.0145], ["C", 0.0026, 0.3357, 0.0135], ["Si", 0.1672, 0.6663, 0.0554], ["Si", 0.333, 0.0003, 0.0555], ["Si", 0.1674, 0.1664, 0.0554], ["Si", 0.3341, 0.5003, 0.0558], ["Si", 0.4994, 0.8326, 0.0559], ["Si", 0.4996, 0.3321, 0.0556], ["Si", 0.6666, 0.6671, 0.056], ["Si", 0.8336, 0.0002, 0.056], ["Si", 0.6669, 0.1658, 0.0557], ["Si", 0.8337, 0.4999, 0.0557], ["Si", 0.9998, 0.8332, 0.056], ["Si", 0.0002, 0.3339, 0.0556], ["C", 0.1667, 0.5, 0.0697], ["C", 0.3333, 0.8333, 0.0697], ["C", 0.1667, 1.0, 0.0697], ["C", 0.3333, 0.3333, 0.0697], ["C", 0.5, 0.6667, 0.0697], ["C", 0.5, 0.1667, 0.0697], ["C", 0.6667, 0.5, 0.0697], ["C", 0.8333, 0.8333, 0.0697], ["C", 0.6667, 1.0, 0.0697], ["C", 0.8333, 0.3333, 0.0697], ["C", 0.0, 0.6667, 0.0697], ["C", 0.0, 0.1667, 0.0697], ["Si", 0.1667, 0.5, 0.1118], ["Si", 0.3333, 0.8333, 0.1118], ["Si", 0.1667, 1.0, 0.1118], ["Si", 0.3333, 0.3333, 0.1118], ["Si", 0.5, 0.6667, 0.1118], ["Si", 0.5, 0.1667, 0.1118], ["Si", 0.6667, 0.5, 0.1118], ["Si", 0.8333, 0.8333, 0.1118], ["Si", 0.6667, 1.0, 0.1118], ["Si", 0.8333, 0.3333, 0.1118], ["Si", 0.0, 0.6667, 0.1118], ["Si", 0.0, 0.1667, 0.1118], ["C", 0.1667, 0.6667, 0.1258], ["C", 0.3333, 0.0, 0.1258], ["C", 0.1667, 0.1667, 0.1258], ["C", 0.3333, 0.5, 0.1258], ["C", 0.5, 0.8333, 0.1258], ["C", 0.5, 0.3333, 0.1258], ["C", 0.6667, 0.6667, 0.1258], ["C", 0.8333, 0.0, 0.1258], ["C", 0.6667, 0.1667, 0.1258], ["C", 0.8333, 0.5, 0.1258], ["C", 0.0, 0.8333, 0.1258], ["C", 0.0, 0.3333, 0.1258], ["Si", 0.1667, 0.6667, 0.1677], ["Si", 0.3333, 0.0, 0.1677], ["Si", 0.1667, 0.1667, 0.1677], ["Si", 0.3333, 0.5, 0.1677], ["Si", 0.5, 0.8333, 0.1677], ["Si", 0.5, 0.3333, 0.1677], ["Si", 0.6667, 0.6667, 0.1677], ["Si", 0.8333, 0.0, 0.1677], ["Si", 0.6667, 0.1667, 0.1677], ["Si", 0.8333, 0.5, 0.1677], ["Si", 0.0, 0.8333, 0.1677], ["Si", 0.0, 0.3333, 0.1677], ["C", 1.0, 0.5, 0.1815], ["C", 0.1667, 0.8333, 0.1815], ["C", 0.0, 0.0, 0.1815], ["C", 0.1667, 0.3333, 0.1815], ["C", 0.3333, 0.6667, 0.1815], ["C", 0.3333, 0.1667, 0.1815], ["C", 0.5, 0.5, 0.1815], ["C", 0.6667, 0.8333, 0.1815], ["C", 0.5, 1.0, 0.1815], ["C", 0.6667, 0.3333, 0.1815], ["C", 0.8333, 0.6667, 0.1815], ["C", 0.8333, 0.1667, 0.1815], ["Si", 1.0, 0.5, 0.2236], ["Si", 0.1667, 0.8333, 0.2236], ["Si", 0.0, 0.0, 0.2236], ["Si", 0.1667, 0.3333, 0.2236], ["Si", 0.3333, 0.6667, 0.2236], ["Si", 0.3333, 0.1667, 0.2236], ["Si", 0.5, 0.5, 0.2236], ["Si", 0.6667, 0.8333, 0.2236], ["Si", 0.5, 1.0, 0.2236], ["Si", 0.6667, 0.3333, 0.2236], ["Si", 0.8333, 0.6667, 0.2236], ["Si", 0.8333, 0.1667, 0.2236], ["C", 0.1667, 0.6667, 0.2376], ["C", 0.3333, 0.0, 0.2376], ["C", 0.1667, 0.1667, 0.2376], ["C", 0.3333, 0.5, 0.2376], ["C", 0.5, 0.8333, 0.2376], ["C", 0.5, 0.3333, 0.2376], ["C", 0.6667, 0.6667, 0.2376], ["C", 0.8333, 0.0, 0.2376], ["C", 0.6667, 0.1667, 0.2376], ["C", 0.8333, 0.5, 0.2376], ["C", 0.0, 0.8333, 0.2376], ["C", 0.0, 0.3333, 0.2376], ["H", 0.1667, 0.6667, 0.2613], ["H", 0.3333, 0.0, 0.2613], ["H", 0.1667, 0.1667, 0.2613], ["H", 0.3333, 0.5, 0.2613], ["H", 0.5, 0.8333, 0.2613], ["H", 0.5, 0.3333, 0.2613], ["H", 0.6667, 0.6667, 0.2613], ["H", 0.8333, 0.0, 0.2613], ["H", 0.6667, 0.1667, 0.2613], ["H", 0.8333, 0.5, 0.2613], ["H", 0.0, 0.8333, 0.2613], ["H", 0.0, 0.3333, 0.2613], ["Tb", 0.768, 0.241, 0.6806], ["O", 0.2762, 0.7762, 0.6969], ["O", 0.0792, 0.9439, 0.6969], ["O", 0.1752, 0.8477, 0.6446], ["Tb", 0.392, 0.4223, 0.8609], ["O", 0.0446, 0.7407, 0.7547], ["O", 0.4982, 0.5054, 0.6441], ["Tb", 0.6547, 0.8246, 0.751], ["O", 0.4888, 0.9854, 0.9639], ["O", 0.0062, 0.5093, 0.6473], ["O", 0.6053, 0.103, 0.812], ["O", 0.8101, 0.3165, 0.8544], ["Tb", 0.2006, 0.4653, 0.8035], ["O", 0.8241, 0.6558, 0.7013], ["Tb", 0.1052, 0.9786, 0.8591], ["O", 0.312, 0.9948, 0.8408], ["Tb", 0.416, 0.9009, 0.8015], ["O", 0.8013, 0.296, 0.7544], ["O", 0.6285, 0.8549, 0.9034], ["O", 0.3027, 0.4037, 0.6999], ["Tb", 0.5374, 0.668, 0.9349], ["O", 0.0051, 0.5112, 0.9617], ["O", 0.1855, 0.2059, 0.7681], ["Tb", 0.6732, 0.0363, 0.9353], ["O", 0.8923, 0.0152, 0.8526], ["O", 0.7633, 0.5159, 0.9074], ["Tb", 0.1564, 0.4865, 0.9329], ["O", 0.8262, 0.6709, 0.9647], ["O", 0.8182, 0.1569, 0.6441], ["Tb", 0.3295, 0.1842, 0.8053], ["O", 0.663, 0.8498, 0.9645], ["Tb", 0.3421, 0.0119, 0.6774], ["O", 0.4601, 0.8405, 0.8481], ["Tb", 0.3741, 0.3904, 0.7433], ["O", 0.9889, 0.248, 0.6975], ["O", 0.8899, 0.0195, 0.7534], ["Tb", 0.8429, 0.8567, 0.6767], ["O", 0.0151, 0.5297, 0.7118], ["Tb", 0.2274, 0.7073, 0.8611], ["O", 0.5884, 0.5959, 0.7533], ["Tb", 0.9898, 0.2615, 0.7443], ["O", 0.0719, 0.9543, 0.806], ["Tb", 0.1666, 0.1854, 0.6767], ["O", 0.3284, 0.0124, 0.7721], ["Tb", 0.0291, 0.7336, 0.8036], ["O", 0.0116, 0.7183, 0.8543], ["O", 0.7102, 0.8191, 0.8023], ["Tb", 0.6157, 0.5588, 0.7995], ["O", 0.3461, 0.6517, 0.9614], ["O", 0.1852, 0.6968, 0.9091], ["Tb", 0.0282, 0.6955, 0.6775], ["O", 0.5294, 0.3183, 0.8483], ["O", 0.815, 0.5343, 0.8035], ["Tb", 0.5303, 0.1683, 0.7412], ["O", 0.8438, 0.1689, 0.9637], ["O", 0.1591, 0.9958, 0.906], ["O", 0.4208, 0.4562, 0.9083], ["O", 0.6715, 0.3214, 0.9643], ["Tb", 0.7755, 0.5134, 0.8607], ["Tb", 0.9219, 0.0294, 0.8015], ["Tb", 0.7843, 0.3063, 0.8032], ["O", 0.6764, 0.3375, 0.6463], ["O", 0.4496, 0.8179, 0.76], ["O", 0.8352, 0.6727, 0.6454], ["O", 0.2019, 0.4886, 0.8547], ["O", 0.9769, 0.2715, 0.8057], ["O", 0.4905, 0.9962, 0.6442], ["Tb", 0.8324, 0.5243, 0.7376], ["O", 0.5192, 0.4944, 0.9644], ["Tb", 0.1712, 0.4861, 0.6774], ["Tb", 0.6611, 0.8313, 0.8553], ["O", 0.6646, 0.8316, 0.7037], ["O", 0.1635, 0.3357, 0.6438], ["Tb", 0.2214, 0.6913, 0.7419], ["O", 0.3347, 0.1618, 0.9599], ["Tb", 0.5409, 0.1258, 0.8591], ["O", 0.659, 0.3581, 0.7099], ["O", 0.1967, 0.2105, 0.8473], ["Tb", 0.1308, 0.1542, 0.9349], ["Tb", 0.136, 0.9934, 0.7453], ["O", 0.3365, 0.1554, 0.7175], ["O", 0.6302, 0.6127, 0.8511], ["Tb", 0.3154, 0.9566, 0.9316], ["Tb", 0.5559, 0.3536, 0.9314], ["O", 0.9948, 0.9958, 0.9641], ["O", 0.5233, 0.3234, 0.7749], ["O", 0.0007, 0.0155, 0.6446], ["O", 0.0542, 0.2792, 0.907], ["O", 0.5277, 0.119, 0.9083], ["O", 0.1764, 0.3398, 0.9642], ["O", 0.5607, 0.0593, 0.7008], ["Tb", 0.6375, 0.4859, 0.6737], ["Tb", 0.9636, 0.6627, 0.9337], ["O", 0.3852, 0.44, 0.8088], ["O", 0.1523, 0.8253, 0.9638], ["O", 0.3265, 0.1662, 0.6463], ["O", 0.2012, 0.4783, 0.7547], ["Tb", 0.5101, 0.8403, 0.6744], ["Tb", 0.9983, 0.2603, 0.8611], ["O", 0.2021, 0.6792, 0.8066], ["O", 0.3347, 0.6606, 0.646], ["O", 0.6723, 0.8351, 0.6441]]}, "structure_after_r2scan": {"lattice_angstrom": [[9.228, 5.328, 0.0], [-9.228, 5.328, 0.0], [0.0, 0.0, 45.047]], "sites_fractional": [["Si", 0.9993, 0.5021, 0.6096], ["Si", 0.168, 0.8379, 0.6082], ["Si", 0.9998, 0.0054, 0.6081], ["Si", 0.1649, 0.336, 0.6073], ["Si", 0.3326, 0.6665, 0.6087], ["Si", 0.3324, 0.1696, 0.6089], ["Si", 0.4966, 0.5021, 0.6081], ["Si", 0.6672, 0.8344, 0.6075], ["Si", 0.4978, 0.0017, 0.6077], ["Si", 0.6671, 0.3341, 0.6088], ["Si", 0.8328, 0.6698, 0.6079], ["Si", 0.8294, 0.1644, 0.6084], ["C", 0.166, 0.6684, 0.5952], ["C", 0.3327, 0.0035, 0.5943], ["C", 0.1672, 0.1698, 0.5944], ["C", 0.3314, 0.5016, 0.5938], ["C", 0.4991, 0.8343, 0.5947], ["C", 0.5001, 0.3348, 0.5952], ["C", 0.6659, 0.6674, 0.5941], ["C", 0.8327, 0.0011, 0.5938], ["C", 0.6648, 0.1679, 0.5944], ["C", 0.8334, 0.502, 0.5953], ["C", 0.9999, 0.8365, 0.5948], ["C", 0.9968, 0.3346, 0.595], ["Si", 0.1664, 0.6665, 0.5529], ["Si", 0.3332, 0.0008, 0.5525], ["Si", 0.1669, 0.1671, 0.5525], ["Si", 0.333, 0.5004, 0.5523], ["Si", 0.4996, 0.8332, 0.5526], ["Si", 0.4999, 0.3332, 0.5529], ["Si", 0.6666, 0.6667, 0.5524], ["Si", 0.8332, 0.0001, 0.5523], ["Si", 0.6662, 0.1669, 0.5525], ["Si", 0.8334, 0.5002, 0.5528], ["Si", 0.9998, 0.8339, 0.5526], ["Si", 0.9992, 0.3337, 0.5528], ["C", 0.1667, 0.5, 0.5386], ["C", 0.3333, 0.8333, 0.5386], ["C", 0.1667, 1.0, 0.5386], ["C", 0.3333, 0.3333, 0.5386], ["C", 0.5, 0.6667, 0.5386], ["C", 0.5, 0.1667, 0.5386], ["C", 0.6667, 0.5, 0.5386], ["C", 0.8333, 0.8333, 0.5386], ["C", 0.6667, 1.0, 0.5386], ["C", 0.8333, 0.3333, 0.5386], ["C", 0.0, 0.6667, 0.5386], ["C", 0.0, 0.1667, 0.5386], ["Si", 0.1667, 0.5, 0.4966], ["Si", 0.3333, 0.8333, 0.4966], ["Si", 0.1667, 1.0, 0.4966], ["Si", 0.3333, 0.3333, 0.4966], ["Si", 0.5, 0.6667, 0.4966], ["Si", 0.5, 0.1667, 0.4966], ["Si", 0.6667, 0.5, 0.4966], ["Si", 0.8333, 0.8333, 0.4966], ["Si", 0.6667, 1.0, 0.4966], ["Si", 0.8333, 0.3333, 0.4966], ["Si", 0.0, 0.6667, 0.4966], ["Si", 0.0, 0.1667, 0.4966], ["C", 0.1667, 0.6667, 0.4826], ["C", 0.3333, 0.0, 0.4826], ["C", 0.1667, 0.1667, 0.4826], ["C", 0.3333, 0.5, 0.4826], ["C", 0.5, 0.8333, 0.4826], ["C", 0.5, 0.3333, 0.4826], ["C", 0.6667, 0.6667, 0.4826], ["C", 0.8333, 0.0, 0.4826], ["C", 0.6667, 0.1667, 0.4826], ["C", 0.8333, 0.5, 0.4826], ["C", 0.0, 0.8333, 0.4826], ["C", 0.0, 0.3333, 0.4826], ["Si", 0.1667, 0.6667, 0.4407], ["Si", 0.3333, 0.0, 0.4407], ["Si", 0.1667, 0.1667, 0.4407], ["Si", 0.3333, 0.5, 0.4407], ["Si", 0.5, 0.8333, 0.4407], ["Si", 0.5, 0.3333, 0.4407], ["Si", 0.6667, 0.6667, 0.4407], ["Si", 0.8333, 0.0, 0.4407], ["Si", 0.6667, 0.1667, 0.4407], ["Si", 0.8333, 0.5, 0.4407], ["Si", 0.0, 0.8333, 0.4407], ["Si", 0.0, 0.3333, 0.4407], ["C", 1.0, 0.5, 0.4268], ["C", 0.1667, 0.8333, 0.4268], ["C", 0.0, 0.0, 0.4268], ["C", 0.1667, 0.3333, 0.4268], ["C", 0.3333, 0.6667, 0.4268], ["C", 0.3333, 0.1667, 0.4268], ["C", 0.5, 0.5, 0.4268], ["C", 0.6667, 0.8333, 0.4268], ["C", 0.5, 1.0, 0.4268], ["C", 0.6667, 0.3333, 0.4268], ["C", 0.8333, 0.6667, 0.4268], ["C", 0.8333, 0.1667, 0.4268], ["Si", 1.0, 0.5, 0.3848], ["Si", 0.1667, 0.8333, 0.3848], ["Si", 0.0, 0.0, 0.3848], ["Si", 0.1667, 0.3333, 0.3848], ["Si", 0.3333, 0.6667, 0.3848], ["Si", 0.3333, 0.1667, 0.3848], ["Si", 0.5, 0.5, 0.3848], ["Si", 0.6667, 0.8333, 0.3848], ["Si", 0.5, 1.0, 0.3848], ["Si", 0.6667, 0.3333, 0.3848], ["Si", 0.8333, 0.6667, 0.3848], ["Si", 0.8333, 0.1667, 0.3848], ["C", 0.1667, 0.6667, 0.3708], ["C", 0.3333, 0.0, 0.3708], ["C", 0.1667, 0.1667, 0.3708], ["C", 0.3333, 0.5, 0.3708], ["C", 0.5, 0.8333, 0.3708], ["C", 0.5, 0.3333, 0.3708], ["C", 0.6667, 0.6667, 0.3708], ["C", 0.8333, 0.0, 0.3708], ["C", 0.6667, 0.1667, 0.3708], ["C", 0.8333, 0.5, 0.3708], ["C", 0.0, 0.8333, 0.3708], ["C", 0.0, 0.3333, 0.3708], ["H", 0.1667, 0.6667, 0.347], ["H", 0.3333, 0.0, 0.347], ["H", 0.1667, 0.1667, 0.347], ["H", 0.3333, 0.5, 0.347], ["H", 0.5, 0.8333, 0.347], ["H", 0.5, 0.3333, 0.347], ["H", 0.6667, 0.6667, 0.347], ["H", 0.8333, 0.0, 0.347], ["H", 0.6667, 0.1667, 0.347], ["H", 0.8333, 0.5, 0.347], ["H", 0.0, 0.8333, 0.347], ["H", 0.0, 0.3333, 0.347], ["Si", 0.0036, 0.4984, 0.9991], ["Si", 0.1599, 0.8273, 0.0007], ["Si", 0.9948, 0.9939, 0.0003], ["Si", 0.1699, 0.3349, 0.0007], ["Si", 0.3384, 0.6665, 0.9994], ["Si", 0.3325, 0.1633, 0.9988], ["Si", 0.5004, 0.4947, 0.0002], ["Si", 0.6658, 0.8358, 0.0012], ["Si", 0.4971, 0.9961, 0.0009], ["Si", 0.6709, 0.3307, 0.0001], ["Si", 0.8288, 0.6674, 0.0004], ["Si", 0.8373, 0.1656, 0.9996], ["C", 0.1688, 0.6649, 0.0134], ["C", 0.3296, 0.9968, 0.0132], ["C", 0.1665, 0.1644, 0.0129], ["C", 0.3362, 0.4993, 0.0141], ["C", 0.4992, 0.8327, 0.0148], ["C", 0.5006, 0.3283, 0.0134], ["C", 0.6633, 0.6656, 0.014], ["C", 0.8333, 0.9991, 0.0147], ["C", 0.6675, 0.1635, 0.0137], ["C", 0.8358, 0.5008, 0.013], ["C", 0.9968, 0.8301, 0.0147], ["C", 0.0017, 0.3331, 0.0137], ["Si", 0.167, 0.6661, 0.0555], ["Si", 0.3325, 0.9996, 0.0557], ["Si", 0.1668, 0.1662, 0.0555], ["Si", 0.3341, 0.5002, 0.0558], ["Si", 0.4997, 0.833, 0.0562], ["Si", 0.4996, 0.3319, 0.0556], ["Si", 0.6658, 0.6665, 0.0559], ["Si", 0.8332, 0.9999, 0.0561], ["Si", 0.6669, 0.1658, 0.0557], ["Si", 0.8342, 0.5003, 0.0554], ["Si", 0.9991, 0.8326, 0.0561], ["Si", 0.0001, 0.3334, 0.0557], ["C", 0.1667, 0.5, 0.0697], ["C", 0.3333, 0.8333, 0.0697], ["C", 0.1667, 1.0, 0.0697], ["C", 0.3333, 0.3333, 0.0697], ["C", 0.5, 0.6667, 0.0697], ["C", 0.5, 0.1667, 0.0697], ["C", 0.6667, 0.5, 0.0697], ["C", 0.8333, 0.8333, 0.0697], ["C", 0.6667, 1.0, 0.0697], ["C", 0.8333, 0.3333, 0.0697], ["C", 0.0, 0.6667, 0.0697], ["C", 0.0, 0.1667, 0.0697], ["Si", 0.1667, 0.5, 0.1118], ["Si", 0.3333, 0.8333, 0.1118], ["Si", 0.1667, 1.0, 0.1118], ["Si", 0.3333, 0.3333, 0.1118], ["Si", 0.5, 0.6667, 0.1118], ["Si", 0.5, 0.1667, 0.1118], ["Si", 0.6667, 0.5, 0.1118], ["Si", 0.8333, 0.8333, 0.1118], ["Si", 0.6667, 1.0, 0.1118], ["Si", 0.8333, 0.3333, 0.1118], ["Si", 0.0, 0.6667, 0.1118], ["Si", 0.0, 0.1667, 0.1118], ["C", 0.1667, 0.6667, 0.1258], ["C", 0.3333, 0.0, 0.1258], ["C", 0.1667, 0.1667, 0.1258], ["C", 0.3333, 0.5, 0.1258], ["C", 0.5, 0.8333, 0.1258], ["C", 0.5, 0.3333, 0.1258], ["C", 0.6667, 0.6667, 0.1258], ["C", 0.8333, 0.0, 0.1258], ["C", 0.6667, 0.1667, 0.1258], ["C", 0.8333, 0.5, 0.1258], ["C", 0.0, 0.8333, 0.1258], ["C", 0.0, 0.3333, 0.1258], ["Si", 0.1667, 0.6667, 0.1677], ["Si", 0.3333, 0.0, 0.1677], ["Si", 0.1667, 0.1667, 0.1677], ["Si", 0.3333, 0.5, 0.1677], ["Si", 0.5, 0.8333, 0.1677], ["Si", 0.5, 0.3333, 0.1677], ["Si", 0.6667, 0.6667, 0.1677], ["Si", 0.8333, 0.0, 0.1677], ["Si", 0.6667, 0.1667, 0.1677], ["Si", 0.8333, 0.5, 0.1677], ["Si", 0.0, 0.8333, 0.1677], ["Si", 0.0, 0.3333, 0.1677], ["C", 1.0, 0.5, 0.1815], ["C", 0.1667, 0.8333, 0.1815], ["C", 0.0, 0.0, 0.1815], ["C", 0.1667, 0.3333, 0.1815], ["C", 0.3333, 0.6667, 0.1815], ["C", 0.3333, 0.1667, 0.1815], ["C", 0.5, 0.5, 0.1815], ["C", 0.6667, 0.8333, 0.1815], ["C", 0.5, 1.0, 0.1815], ["C", 0.6667, 0.3333, 0.1815], ["C", 0.8333, 0.6667, 0.1815], ["C", 0.8333, 0.1667, 0.1815], ["Si", 1.0, 0.5, 0.2236], ["Si", 0.1667, 0.8333, 0.2236], ["Si", 0.0, 0.0, 0.2236], ["Si", 0.1667, 0.3333, 0.2236], ["Si", 0.3333, 0.6667, 0.2236], ["Si", 0.3333, 0.1667, 0.2236], ["Si", 0.5, 0.5, 0.2236], ["Si", 0.6667, 0.8333, 0.2236], ["Si", 0.5, 1.0, 0.2236], ["Si", 0.6667, 0.3333, 0.2236], ["Si", 0.8333, 0.6667, 0.2236], ["Si", 0.8333, 0.1667, 0.2236], ["C", 0.1667, 0.6667, 0.2376], ["C", 0.3333, 0.0, 0.2376], ["C", 0.1667, 0.1667, 0.2376], ["C", 0.3333, 0.5, 0.2376], ["C", 0.5, 0.8333, 0.2376], ["C", 0.5, 0.3333, 0.2376], ["C", 0.6667, 0.6667, 0.2376], ["C", 0.8333, 0.0, 0.2376], ["C", 0.6667, 0.1667, 0.2376], ["C", 0.8333, 0.5, 0.2376], ["C", 0.0, 0.8333, 0.2376], ["C", 0.0, 0.3333, 0.2376], ["H", 0.1667, 0.6667, 0.2613], ["H", 0.3333, 0.0, 0.2613], ["H", 0.1667, 0.1667, 0.2613], ["H", 0.3333, 0.5, 0.2613], ["H", 0.5, 0.8333, 0.2613], ["H", 0.5, 0.3333, 0.2613], ["H", 0.6667, 0.6667, 0.2613], ["H", 0.8333, 0.0, 0.2613], ["H", 0.6667, 0.1667, 0.2613], ["H", 0.8333, 0.5, 0.2613], ["H", 0.0, 0.8333, 0.2613], ["H", 0.0, 0.3333, 0.2613], ["Tb", 0.7655, 0.2424, 0.68], ["O", 0.2713, 0.7714, 0.6965], ["O", 0.0829, 0.9453, 0.6966], ["O", 0.1741, 0.848, 0.6445], ["Tb", 0.3851, 0.4334, 0.8625], ["O", 0.0386, 0.7468, 0.755], ["O", 0.4925, 0.5045, 0.6438], ["Tb", 0.6561, 0.8361, 0.7506], ["O", 0.4869, 0.9882, 0.9643], ["O", 0.0028, 0.5089, 0.647], ["O", 0.5986, 0.1136, 0.8119], ["O", 0.8005, 0.3221, 0.8561], ["Tb", 0.1969, 0.4689, 0.8039], ["O", 0.8216, 0.6598, 0.7012], ["Tb", 0.1017, 0.9902, 0.8602], ["O", 0.3048, 0.0011, 0.8402], ["Tb", 0.4117, 0.908, 0.8019], ["O", 0.7962, 0.298, 0.7548], ["O", 0.6645, 0.8631, 0.9036], ["O", 0.3025, 0.4099, 0.6998], ["Tb", 0.6195, 0.6732, 0.9339], ["O", 0.0154, 0.5038, 0.962], ["O", 0.1859, 0.219, 0.7691], ["Tb", 0.6705, 0.026, 0.9363], ["O", 0.8911, 0.0247, 0.8526], ["O", 0.7337, 0.5333, 0.9098], ["Tb", 0.2126, 0.5092, 0.9311], ["O", 0.8173, 0.6727, 0.9639], ["O", 0.8149, 0.1538, 0.6441], ["Tb", 0.3245, 0.1919, 0.8057], ["O", 0.6612, 0.8462, 0.9648], ["Tb", 0.3374, 0.0129, 0.6775], ["O", 0.4598, 0.8567, 0.8501], ["Tb", 0.3762, 0.3965, 0.743], ["O", 0.9879, 0.2513, 0.697], ["O", 0.8972, 0.0275, 0.7528], ["Tb", 0.8425, 0.8599, 0.6761], ["O", 0.0077, 0.5289, 0.7127], ["Tb", 0.222, 0.7181, 0.8617], ["O", 0.5902, 0.6061, 0.7528], ["Tb", 0.9901, 0.2729, 0.7436], ["O", 0.0705, 0.9649, 0.8053], ["Tb", 0.1668, 0.1902, 0.6762], ["O", 0.3226, 0.0172, 0.7722], ["Tb", 0.0251, 0.7427, 0.8044], ["O", 0.0049, 0.7267, 0.8553], ["O", 0.7117, 0.829, 0.802], ["Tb", 0.6154, 0.5715, 0.7997], ["O", 0.3508, 0.6651, 0.9633], ["O", 0.1844, 0.7076, 0.9095], ["Tb", 0.0248, 0.6951, 0.6772], ["O", 0.5216, 0.3248, 0.8531], ["O", 0.8108, 0.5427, 0.8046], ["Tb", 0.5278, 0.171, 0.7417], ["O", 0.8449, 0.1637, 0.9636], ["O", 0.1833, 0.0253, 0.9051], ["O", 0.4095, 0.508, 0.9085], ["O", 0.6806, 0.3285, 0.9638], ["Tb", 0.7633, 0.5193, 0.8627], ["Tb", 0.9229, 0.0432, 0.8019], ["Tb", 0.7813, 0.3165, 0.804], ["O", 0.6754, 0.3383, 0.646], ["O", 0.45, 0.8301, 0.7598], ["O", 0.8337, 0.6731, 0.6452], ["O", 0.1954, 0.4997, 0.8547], ["O", 0.9721, 0.2815, 0.8059], ["O", 0.4897, 0.9995, 0.6442], ["Tb", 0.8254, 0.5288, 0.738], ["O", 0.5086, 0.4828, 0.9638], ["Tb", 0.1723, 0.4927, 0.6769], ["Tb", 0.6602, 0.8404, 0.8558], ["O", 0.6674, 0.8432, 0.7035], ["O", 0.163, 0.3393, 0.6435], ["Tb", 0.2175, 0.698, 0.7425], ["O", 0.3317, 0.1583, 0.9606], ["Tb", 0.535, 0.1288, 0.8603], ["O", 0.6509, 0.3609, 0.7104], ["O", 0.1895, 0.2213, 0.8452], ["Tb", 0.1213, 0.1518, 0.9368], ["Tb", 0.1282, 0.9997, 0.7457], ["O", 0.3329, 0.1631, 0.7183], ["O", 0.6249, 0.6201, 0.8512], ["Tb", 0.3073, 0.946, 0.9324], ["Tb", 0.5391, 0.3277, 0.9336], ["O", 0.986, 0.9841, 0.9644], ["O", 0.5226, 0.3318, 0.7757], ["O", 0.0016, 0.0178, 0.6444], ["O", 0.0679, 0.2846, 0.9062], ["O", 0.5261, 0.1156, 0.9093], ["O", 0.1809, 0.3431, 0.9644], ["O", 0.5563, 0.0622, 0.7008], ["Tb", 0.6364, 0.4879, 0.6726], ["Tb", 0.9599, 0.6366, 0.9367], ["O", 0.3866, 0.4519, 0.8102], ["O", 0.1402, 0.8166, 0.9642], ["O", 0.3265, 0.1682, 0.6461], ["O", 0.2012, 0.487, 0.7547], ["Tb", 0.5078, 0.8422, 0.6735], ["Tb", 0.9938, 0.2688, 0.8624], ["O", 0.1971, 0.6854, 0.8063], ["O", 0.333, 0.6622, 0.6454], ["O", 0.6703, 0.8332, 0.6438]]}, "definitions": "The barrier for holes is the channel's valence edge less the insulator's, and that for electrons is the insulator's conduction edge less the channel's. By our own rule, the glass's valence edge passes over one filled level for every 20 anions, which in oxides usually puts it 0.2 to 0.7 eV under the highest, and with nitrogen can put it further. Its conduction edge passes over up to as many empty levels that are spread over fewer than ten atoms.", "notes_on_the_results": {"caveats": ["Half or more of this design's stacks partly crystallised, so its mean barriers aren't those of a wholly amorphous insulator."]}, "run_times": ["r²SCAN and HSE06 on the channel's crystal in our DFT code (8 atoms): 8 s on 16 vCPUs (Intel Xeon).", "melt, quench and vibrations of the glass with PET-MAD, 6 runs (95 atoms): 2,027 to 2,539 s each on 4 vCPUs (AMD EPYC).", "r²SCAN relaxation of the glass in our DFT code, 6 runs (95 atoms): 109 to 561 s each on 16 vCPUs (AMD EPYC, Intel Xeon).", "levels of the glass in our DFT code, once with HSE06 and twice with dielectric-dependent PBE0, 6 runs (95 atoms): 208 to 405 s each on 16 vCPUs (AMD EPYC).", "melt and quench of the insulator on the channel with PET-MAD, 10 runs (270 atoms): 824 to 5,492 s each on 16 vCPUs (AMD EPYC, Intel Xeon).", "r²SCAN relaxation of the stack in our DFT code, 10 runs (366 atoms): 248 to 428 s each on 16 vCPUs (AMD EPYC, Intel Xeon)."]}